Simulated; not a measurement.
{"formula": "Mg2In6Ga", "space_group": "C2/m", "property": "plasma frequency and Fermi velocity", "method": {"name": "r²SCAN", "program": "The DFT code and BoltzTraP2 26.3.1", "known_error": "In our tests on 28 metals, its plasma frequencies missed the measured ones by 13% in the median and were mostly too high, most of all in the magnets Fe and FeSn, at 1.7 and 2.6 times the measured."}, "notes": ["BoltzTraP2 interpolated the bands from 5931 irreducible k-points. The sums over the Fermi surface are at 300 K, without spin–orbit coupling. The plasma frequency is Drude's, unscreened. All electrons are taken to have one mean free path λ, which isn't calculated. Correlations that make electrons heavier are left out."], "structure": {"cell": {"a": 10.267, "b": 4.473, "c": 9.795, "beta": 108.78}, "sites": [["Mg", "4i", 0.3486, 0, 0.7906], ["In", "4i", 0.0095, 0, 0.6765], ["In", "4i", 0.3256, 0, 0.107], ["In", "4i", 0.3276, 0, 0.4436], ["Ga", "2a", 0, 0, 0]], "relaxed_in": "r²SCAN", "starting_structure": "a calculated one from the Alexandria database"}, "values": {"plasma_frequency_eV": 7.39, "rms_fermi_velocity_1e5_m_per_s": 11.4, "resistivity_times_mean_free_path_1e-16_ohm_m2": 10.7, "lowest_plasma_frequency_eV": 7.05, "highest_plasma_frequency_eV": 7.55, "resistivity_times_mean_free_path_along_best_axis_1e-16_ohm_m2": 10.1, "resistivity_times_mean_free_path_along_worst_axis_1e-16_ohm_m2": 11.7}, "ground_state": {"method": "r²SCAN", "program": "dft", "energy_above_hull_meV_per_atom": 54, "magnetic_order": "none"}, "notes_on_the_results": {"notes": ["The plasma frequency is 7.05 eV at 10° from [101] and 7.55 across that direction, with a root mean square of 7.39. On their own k-mesh, these sums have 0.38 states per eV and atom at the Fermi level.", "The resistivity times λ is 10.1 × 10⁻¹⁶ Ω m² along b, 10.5 at 8° from [10−1] and 11.7 at 5° from [101], with a harmonic mean of 10.7."]}, "run_times": {"this_property": ["r²SCAN single point with band energies, 11 runs (9 atoms, 240 k-points): from 10 s (bands at 112 k-points) to 48 s (bands at 1,977 k-points) on 16 vCPUs (AMD EPYC), summing to 5.0 min.", "BoltzTraP2, band interpolation and Boltzmann transport, 4 runs (9 atoms, 7 bands): from 17 s (112 irreducible k-points) to 33 s (1,990 irreducible k-points) on 4 vCPUs (AMD EPYC), summing to 96 s.", "BoltzTraP2, band interpolation and Boltzmann transport (9 atoms, 7 bands, 5,931 irreducible k-points): 1.8 min on 32 vCPUs (AMD EPYC).", "Together these used 2.4 vCPU-hours."]}}